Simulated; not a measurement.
{"formula": "C4H2N3S2", "space_group": "P-1", "property": "orbital make-up of the electronic states", "method": {"name": "r²SCAN+rVV10, with Löwdin's projections of the states", "program": "our DFT code", "known_error": "In our tests on 61 crystals, our DFT code and VASP agreed within 0.05 eV on a centre and 1 point on a share nine times in ten, but another choice of orbitals often changes a share by 10 to 60% of itself, and typically moves a centre by 0.1 eV, or by 0.3 for an early metal's d and 0.7 for a metal's p."}, "notes": ["Our DFT code projects the states on free atoms' orbitals, made orthogonal by Löwdin's method, and our own script averages over energy, so counts and shares are approximate.", "A shell's centre is the mean energy of the middle 80% of its filled states, over all its element's atoms, and its marks are the means around their 10% and 90% points. Its count includes its share of the bonds, so a formally empty shell has one too.", "Energies are from the valence-band top, and states are counted down to −12 eV. A shell may have gaps between its marks, so its centre is a mean and needn't be a level. Weight in a distant band can pull a mark far out, and the centre too.", "The shares of the highest filled and the lowest empty state are means over any states that are degenerate with them. Those within 0.3 eV can differ, since a flatter band nearby can outweigh that state.", "The rest of the states lies in shells that aren't named, such as most elements' outer s, or in no orbital, as between the atoms."], "caution": "Some of these results are doubtful; see the notes after them.", "values": {"filled_shells": {"C 2p": {"electrons_per_atom": 2.4, "centre_eV": -6.68, "lower_mark_eV": -10.4, "upper_mark_eV": -2.8}, "H 1s": {"electrons_per_atom": 0.6, "centre_eV": -7.17, "lower_mark_eV": -9.0, "upper_mark_eV": -4.6}, "N 2p": {"electrons_per_atom": 3.3, "centre_eV": -4.89, "lower_mark_eV": -9.1, "upper_mark_eV": -1.8}, "S 3p": {"electrons_per_atom": 3.3, "centre_eV": -5.21, "lower_mark_eV": -9.0, "upper_mark_eV": -1.8}}, "shares_within_0.3_eV_of_the_valence_band_top_percent": {"N 2p": 49, "S 3p": 35, "C 2p": 11, "the rest": 5}, "shares_within_0.3_eV_of_the_conduction_band_bottom_percent": {"N 2p": 50, "S 3p": 31, "C 2p": 15, "the rest": 4}, "shares_of_the_highest_filled_state_percent": {"N 2p": 45, "S 3p": 40, "C 2p": 9, "the rest": 5}, "shares_of_the_lowest_empty_state_percent": {"N 2p": 51, "S 3p": 28, "C 2p": 16, "the rest": 4}}, "structure": {"cell": {"a": 6.734, "b": 7.814, "c": 11.252, "alpha": 68.41, "beta": 75.68, "gamma": 76.62}, "sites": [["C", "2i", 0.1845, 0.2264, 0.2283], ["C", "2i", 0.2042, 0.143, 0.3607], ["C", "2i", 0.2248, 0.105, 0.7442], ["C", "2i", 0.2368, 0.0205, 0.8752], ["C", "2i", 0.2548, 0.9426, 0.205], ["C", "2i", 0.2734, 0.8604, 0.3352], ["C", "2i", 0.3003, 0.8237, 0.7159], ["C", "2i", 0.3135, 0.7377, 0.8493], ["H", "2i", 0.1886, 0.2552, 0.7028], ["H", "2i", 0.2109, 0.1033, 0.9385], ["H", "2i", 0.2768, 0.858, 0.1435], ["H", "2i", 0.3097, 0.7104, 0.3761], ["N", "2i", 0.1275, 0.4959, 0.3172], ["N", "2i", 0.2082, 0.1273, 0.1504], ["N", "2i", 0.2476, 0.9596, 0.4138], ["N", "2i", 0.2551, 0.007, 0.6639], ["N", "2i", 0.2804, 0.8352, 0.9292], ["N", "2i", 0.4039, 0.4726, 0.7525], ["S", "2i", 0.1346, 0.4676, 0.1788], ["S", "2i", 0.1726, 0.3043, 0.4393], ["S", "2i", 0.3563, 0.6655, 0.6318], ["S", "2i", 0.3848, 0.4972, 0.8936]], "relaxed_in": "r²SCAN+rVV10", "starting_structure": "a measured one from the Crystallography Open Database"}, "ground_state": {"method": "r²SCAN+rVV10", "program": "our DFT code", "energy_above_hull_meV_per_atom": 373, "magnetic_order": "none"}, "notes_on_the_results": {"notes": ["What a shell has below the lowest energy that is counted, as in the 2s bands of N, O and F, is left out, so its count can be short. That limit may run through a band here, so the marks and centres of C 2p may depend on it.", "The remaining notes are on the crystal's structure and ground state.", "Its volume ends 7% smaller than in the measured structure from which it began. The calculation leaves out thermal and zero-point expansion.", "In our tests on crystals of molecules, so narrow a gap in r²SCAN+rVV10 was typically 25 to 40% narrower than HSE06's, which may itself be too narrow."]}, "run_times": {"this_property": ["Our DFT code, r²SCAN+rVV10 single point with density of states (44 atoms, 60 k-points, 432-point k-mesh for the density of states): 2.0 min on 16 vCPUs (AMD EPYC)."]}}